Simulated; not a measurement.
{"formula": "Eu3CdO", "space_group": "Pm-3m", "property": "electric field gradients and quadrupole couplings", "method": {"name": "r²SCAN+rVV10", "program": "dft", "known_error": "In our tests on 74 crystals, none a known magnet or with a U, 83 quadrupole couplings lay typically 10% from the measured ones, but small ones can be far off, and in four salts with nearly degenerate d orbitals Fe's Mössbauer splittings were mostly 1.6 to 3 times too large."}, "notes": ["The gradients are for atoms at rest. Vzz is the tensor's principal value of largest size. A coupling is the size of eQVzz/h, for the isotope's tabulated quadrupole moment Q (Stone, IAEA, INDC(NDS)-0833, 2021).", "Spin–orbit coupling is left out, which can move the gradients at and beside Eu. In our tests it moved some heavy elements' by next to nothing, and Bi's in Bi₂Se₃ by over half.", "We haven't compared a gradient at Eu with measurement, so the known error doesn't cover it.", "The gradients are those of the magnetic state, whose order, uneven filling of the orbitals or slight distortion can give a site a gradient or an asymmetry that the structure's symmetry forbids. Where it makes a site's atoms differ, the largest is given. An NQR line leaves out the hyperfine field of that order, which would split it.", "The remaining notes are on the crystal's structure and ground state.", "r²SCAN puts Eu's filled 4f levels too high, which narrows the gap of a compound of divalent Eu or closes it, and its volume can be 5% too small. It also binds trivalent Eu too weakly, by about 0.6 eV for each Eu atom beyond its usual error, in our test against measurement."], "caution": "The crystal's structure or ground state is in some doubt; see the notes after the results.", "structure": {"cell": {"a": 5.003}, "sites": [["Eu", "3c", 0, 0.5, 0.5], ["Cd", "1a", 0, 0, 0], ["O", "1b", 0.5, 0.5, 0.5]], "relaxed_in": "r²SCAN+rVV10", "starting_structure": "a calculated one from the Alexandria database"}, "values": {"sites": {"Eu": {"Vzz_1e21_V_per_m2": -20.2, "asymmetry": 0.0, "Vzz_axis": "along ⟨100⟩ (towards a neighbouring O)", "isotope": "151Eu", "quadrupole_coupling_size_MHz": 441, "highest_NQR_line_MHz": 132}, "Cd": {"Vzz_1e21_V_per_m2": 0.0}, "O": {"Vzz_1e21_V_per_m2": 0.0}}}, "ground_state": {"method": "r²SCAN+rVV10", "program": "dft", "energy_above_hull_meV_per_atom": 0, "magnetic_order": "ferromagnetic"}, "notes_on_the_results": {"notes": ["Among the atoms of Eu, Vzz lies along 3 different directions.", "The remaining notes are on the crystal's structure and ground state.", "r²SCAN+rVV10 can choose the wrong magnetic order in a metal."]}, "run_times": {"this_property": ["r²SCAN+rVV10 single point with electric field gradients (5 atoms, 3,456 k-points, spin-polarised): 24 s on 16 vCPUs (AMD EPYC).", "r²SCAN+rVV10 single point with electric field gradients (5 atoms, 1,458 k-points, spin-polarised): 39 s on 4 vCPUs (AMD EPYC).", "Together these used 9.0 vCPU-minutes."]}}